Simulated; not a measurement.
{"series": "dissociative adsorption, as the crystal changes (reaction: Ge₂H₆(g) → GeH₃* + GeH₃*; face: (001)-2×1; cover of the other sites: H; strain: that of growth on Si; at the two atoms of one dimer (bare Si and bare Si))", "what_changes": "the crystal", "about": "These values are gathered from the members' own records, and the series may have further members that aren't given here. A pair of members is compared in the methods that have both. The methods disagree on it if two put it in opposite orders, each by more than any stated margin, and it's otherwise too close to tell if one is within that margin. Signs are counted likewise. A percentage is null where the mean size is within the margin. Agreement between methods doesn't show that they're right.", "quantities": [{"quantity": "the adsorption energy, in eV", "methods_and_checks": [{"for": ["Si", "Si₀.₅Ge₀.₅", "Si₀.₇₅Ge₀.₂₅"], "about": "Plane-wave PAW DFT on slabs in the DFT code, with no zero-point terms. A learned potential proposed the structures, r²SCAN+rVV10 converged them, and any other method is a single point on those. This sort of step missed our check against measurements. Against 3 measured activation energies of hydrides' and HCl's sticking on Si(001) and Ge(001), with zero-point terms added and the lowest of our mechanisms for each, r²SCAN+rVV10 was off by 0.33 eV on average (98% of their mean size), and too low in each. On the same structures the error was 0.26 eV (77%) in HSE06-D3(BJ), 0.21 eV (62%) in rev-vdW-DF2, 0.19 eV (57%) in RPBE. An apparent activation energy of sticking is only a rough measure of the saddle's energy from the gas. RPBE has no dispersion term, so can put a state that dispersion binds, as it does a large adsorbed molecule, far too high. The methods' agreement is therefore also counted without it."}, {"for": ["Si₀.₂₅Ge₀.₇₅"], "about": "Plane-wave PAW DFT on slabs in the DFT code, with no zero-point terms. A learned potential proposed the structures, r²SCAN+rVV10 converged them, and any other method is a single point on those. This sort of step missed our check against measurements. Against 3 measured activation energies of hydrides' and HCl's sticking on Si(001) and Ge(001), with zero-point terms added and the lowest of our mechanisms for each, r²SCAN+rVV10 was off by 0.33 eV on average (98% of their mean size), and too low in each. On the same structures the error was 0.26 eV (77%) in HSE06-D3(BJ), 0.21 eV (62%) in rev-vdW-DF2, 0.19 eV (57%) in RPBE. An apparent activation energy of sticking is only a rough measure of the saddle's energy from the gas. RPBE has no dispersion term, so can put a state that dispersion binds, as it does a large adsorbed molecule, far too high. The methods' agreement is therefore also counted without it. A value “on a cluster” is a hybrid's on the slab, corrected to the named method on a cluster that is cut from it, and so isn't independent of that hybrid's."}], "members": [{"member": "Si", "r²SCAN+rVV10": -0.52, "HSE06-D3(BJ)": -0.72, "rev-vdW-DF2": -0.52, "RPBE": 0.23}, {"member": "Si₀.₂₅Ge₀.₇₅", "note": "Its own record lists a doubt.", "r²SCAN+rVV10": -0.55, "HSE06-D3(BJ)": -0.75, "rev-vdW-DF2": -0.5, "RPBE": 0.24, "ωB97M-V on a cluster": -0.67}, {"member": "Si₀.₅Ge₀.₅", "r²SCAN+rVV10": -0.51, "HSE06-D3(BJ)": -0.71, "rev-vdW-DF2": -0.48, "RPBE": 0.26, "ωB97M-V": -0.61}, {"member": "Si₀.₇₅Ge₀.₂₅", "r²SCAN+rVV10": -0.53, "HSE06-D3(BJ)": -0.72, "rev-vdW-DF2": -0.51, "RPBE": 0.23, "ωB97M-V": -0.64}], "agreement": {"margin": 0.03, "all methods but RPBE and ωB97M-V on a cluster": {"on_each_member's_sign": {"agree": 4, "disagree": 0}, "on_each_pair's_order": {"agree": 0, "disagree": 0, "too_close_to_tell": 6}}, "all methods": {"on_each_member's_sign": {"agree": 0, "disagree": 4}, "on_each_pair's_order": {"agree": 0, "disagree": 0, "too_close_to_tell": 6}}, "HSE06-D3(BJ) against r²SCAN+rVV10": {"on_each_member's_sign": {"agree": 4, "disagree": 0}, "on_each_pair's_order": {"agree": 1, "disagree": 0, "too_close_to_tell": 5}, "mean_difference": -0.197, "mean_absolute_difference_as_percent_of_the_mean_size": 37.4, "mean_absolute_difference_in_changes_between_members_as_percent_of_their_mean_size": null}, "rev-vdW-DF2 against r²SCAN+rVV10": {"on_each_member's_sign": {"agree": 4, "disagree": 0}, "on_each_pair's_order": {"agree": 0, "disagree": 0, "too_close_to_tell": 6}, "mean_difference": 0.025, "mean_absolute_difference_as_percent_of_the_mean_size": 4.7, "mean_absolute_difference_in_changes_between_members_as_percent_of_their_mean_size": null}, "ωB97M-V against r²SCAN+rVV10": {"on_each_member's_sign": {"agree": 2, "disagree": 0}, "on_each_pair's_order": {"agree": 0, "disagree": 0, "too_close_to_tell": 1}, "mean_difference": -0.105, "mean_absolute_difference_as_percent_of_the_mean_size": 20.2, "mean_absolute_difference_in_changes_between_members_as_percent_of_their_mean_size": null}, "RPBE against r²SCAN+rVV10": {"on_each_member's_sign": {"agree": 0, "disagree": 4}, "on_each_pair's_order": {"agree": 0, "disagree": 0, "too_close_to_tell": 6}, "mean_difference": 0.768, "mean_absolute_difference_as_percent_of_the_mean_size": 145.5, "mean_absolute_difference_in_changes_between_members_as_percent_of_their_mean_size": null}}}, {"quantity": "the reaction energy, in eV", "methods_and_checks": [{"for": ["Si", "Si₀.₅Ge₀.₅", "Si₀.₇₅Ge₀.₂₅"], "about": "Plane-wave PAW DFT on slabs in the DFT code, with no zero-point terms. A learned potential proposed the structures, r²SCAN+rVV10 converged them, and any other method is a single point on those. This sort of step missed our check against measurements. Against 3 measured activation energies of hydrides' and HCl's sticking on Si(001) and Ge(001), with zero-point terms added and the lowest of our mechanisms for each, r²SCAN+rVV10 was off by 0.33 eV on average (98% of their mean size), and too low in each. On the same structures the error was 0.26 eV (77%) in HSE06-D3(BJ), 0.21 eV (62%) in rev-vdW-DF2, 0.19 eV (57%) in RPBE. An apparent activation energy of sticking is only a rough measure of the saddle's energy from the gas. RPBE has no dispersion term, so can put a state that dispersion binds, as it does a large adsorbed molecule, far too high. The methods' agreement is therefore also counted without it."}, {"for": ["Si₀.₂₅Ge₀.₇₅"], "about": "Plane-wave PAW DFT on slabs in the DFT code, with no zero-point terms. A learned potential proposed the structures, r²SCAN+rVV10 converged them, and any other method is a single point on those. This sort of step missed our check against measurements. Against 3 measured activation energies of hydrides' and HCl's sticking on Si(001) and Ge(001), with zero-point terms added and the lowest of our mechanisms for each, r²SCAN+rVV10 was off by 0.33 eV on average (98% of their mean size), and too low in each. On the same structures the error was 0.26 eV (77%) in HSE06-D3(BJ), 0.21 eV (62%) in rev-vdW-DF2, 0.19 eV (57%) in RPBE. An apparent activation energy of sticking is only a rough measure of the saddle's energy from the gas. RPBE has no dispersion term, so can put a state that dispersion binds, as it does a large adsorbed molecule, far too high. The methods' agreement is therefore also counted without it. A value “on a cluster” is a hybrid's on the slab, corrected to the named method on a cluster that is cut from it, and so isn't independent of that hybrid's."}], "members": [{"member": "Si", "r²SCAN+rVV10": -2.68, "HSE06-D3(BJ)": -2.89, "rev-vdW-DF2": -2.49, "RPBE": -1.87}, {"member": "Si₀.₂₅Ge₀.₇₅", "note": "Its own record lists a doubt.", "r²SCAN+rVV10": -2.64, "HSE06-D3(BJ)": -2.86, "rev-vdW-DF2": -2.34, "RPBE": -1.73, "ωB97M-V on a cluster": -2.77}, {"member": "Si₀.₅Ge₀.₅", "r²SCAN+rVV10": -2.63, "HSE06-D3(BJ)": -2.85, "rev-vdW-DF2": -2.37, "RPBE": -1.76, "ωB97M-V": -2.76}, {"member": "Si₀.₇₅Ge₀.₂₅", "r²SCAN+rVV10": -2.65, "HSE06-D3(BJ)": -2.86, "rev-vdW-DF2": -2.43, "RPBE": -1.81, "ωB97M-V": -2.78}], "agreement": {"margin": 0.03, "all methods but RPBE and ωB97M-V on a cluster": {"on_each_member's_sign": {"agree": 4, "disagree": 0}, "on_each_pair's_order": {"agree": 1, "disagree": 0, "too_close_to_tell": 5}}, "all methods": {"on_each_member's_sign": {"agree": 4, "disagree": 0}, "on_each_pair's_order": {"agree": 1, "disagree": 0, "too_close_to_tell": 5}}, "HSE06-D3(BJ) against r²SCAN+rVV10": {"on_each_member's_sign": {"agree": 4, "disagree": 0}, "on_each_pair's_order": {"agree": 1, "disagree": 0, "too_close_to_tell": 5}, "mean_difference": -0.215, "mean_absolute_difference_as_percent_of_the_mean_size": 8.1, "mean_absolute_difference_in_changes_between_members_as_percent_of_their_mean_size": null}, "rev-vdW-DF2 against r²SCAN+rVV10": {"on_each_member's_sign": {"agree": 4, "disagree": 0}, "on_each_pair's_order": {"agree": 2, "disagree": 0, "too_close_to_tell": 4}, "mean_difference": 0.242, "mean_absolute_difference_as_percent_of_the_mean_size": 9.2, "mean_absolute_difference_in_changes_between_members_as_percent_of_their_mean_size": null}, "ωB97M-V against r²SCAN+rVV10": {"on_each_member's_sign": {"agree": 2, "disagree": 0}, "on_each_pair's_order": {"agree": 0, "disagree": 0, "too_close_to_tell": 1}, "mean_difference": -0.13, "mean_absolute_difference_as_percent_of_the_mean_size": 4.9, "mean_absolute_difference_in_changes_between_members_as_percent_of_their_mean_size": null}, "RPBE against r²SCAN+rVV10": {"on_each_member's_sign": {"agree": 4, "disagree": 0}, "on_each_pair's_order": {"agree": 2, "disagree": 0, "too_close_to_tell": 4}, "mean_difference": 0.857, "mean_absolute_difference_as_percent_of_the_mean_size": 32.4, "mean_absolute_difference_in_changes_between_members_as_percent_of_their_mean_size": null}}}]}